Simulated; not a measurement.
{"material": "amorphous La₀.₈Nb₀.₂O₁.₇ on monolayer WS₂", "family": "amorphous insulators on monolayer channels", "design": {"channel": "WS2", "host": "La", "guest": "Nb", "share": 0.2, "nitrogen": 0}, "what": "one periodic stack of amorphous La₀.₈Nb₀.₂O₁.₇ and monolayer WS₂, with two interfaces", "formula": "La32Nb8W12H8O72S24", "method": "A stack is periodic, with one perfect trigonal prismatic sheet of 12 formula units between the two faces of a film of the insulator. The film was melted and quenched alone by the learned potential PET-MAD, with every mass set to 25 u, and four hydrogens on each face, which extra anions balance (two H₂O in an oxide). Restraints kept it within 21 Å, the anions apart, and each hydrogen on an anion near its face. That potential, with D3's dispersion, laid the sheet on the film and set the stack's height. Then r²SCAN+rVV10 relaxed its atoms for up to about eight steps at Γ, and r²SCAN at one other k-point lined up the sheet and the film's middle by the potentials at their atoms. The insulator's edges are medians over 6 cells of the glass alone, which PET-MAD quenched and r²SCAN relaxed. They are from PBE0 with 1/ε∞ of exact exchange, in one snapshot of PET-MAD's zero-point and 300 K vibrations. The sheet is cut from the 2H crystal, as r²SCAN+rVV10 relaxes that. Its edges are the free sheet's in HSE06, each moved as spin–orbit coupling moves r²SCAN's. The code is our DFT code, but for the crystal, the spin–orbit shifts and the glass's ε∞, which are VASP's.", "check_against_measurements": {"summary": "This method failed its check, against 20 barriers for holes by photoemission on MoS₂ and WS₂ of one or more layers. A change of insulator was 1.31 eV off (root mean square), where 0.5 was allowed and predicting no change gives 1.28. The values were 1.0 eV off, and the worst, one each of TiO₂ and ZnO, 2.5 eV. Three changes of channel on silica were 0.95 eV off, against 0.57. Six conduction edges by internal photoemission were from 0.4 eV too low to 1.4 eV too high. These figures are from before hydrogen was tethered to the anions in the melt. The channel's gap, which the barrier for electrons subtracts, is unchecked, as are the density, the permittivity and the bonds.", "properties": {}}, "caveats": ["The barriers rest on the dipoles of the film's faces, which the potential and the assumed amount of hydrogen set, and the standard errors leave that out. The potential feels no long-range field, and nothing keeps a film unpolarised. So a stack's barriers are for the film's middle, between faces whose own can differ by 2 eV. An insulator that is grown on a sheet may meet it quite differently, and its screening of the sheet's gap isn't included.", "A stack has a gap if r²SCAN gives it over 0.3 eV at its one k-point. The others are averaged in, and the mean is unsound if they are the majority.", "By our own rule, a cell is partly crystallised if its cations' strongest Bragg peak is over half a perfect crystal's. Glassy ones have 0.15 to 0.4 of it, and some lie between.", "The hybrid's gaps of these glasses can miss those of real films by about 2 eV either way. Silica's is 9.9 eV against a measured 8.9 (Afanas'ev and Stesmans, 2000).", "The quick quench leaves defects in some films, such as molecules of water, or silicon with under four anions."], "this_stack": {"electron_barrier_ev": 3.049, "hole_barrier_ev": 0.29, "r2scan_gap_at_one_k_point_ev": 1.664}, "mean_of_all_stacks": {"electron_barrier_ev": 3.035, "hole_barrier_ev": 0.305, "percent_with_a_gap": 100.0}, "partly_crystallised": false, "strongest_bragg_peak_of_the_cations": 0.298, "closest_pair_across_without_hydrogen": {"atoms": "S–O", "angstrom": 2.83}, "hydrogens_on_no_anion": 0, "oxygens_with_two_or_more_hydrogens": 0, "quench_ps": 14.1, "structure_from_learned_potential": {"lattice_angstrom": [[10.97, 0.0, 0.0], [-5.485, 9.5, 0.0], [0.0, 0.0, 26.101]], "sites_fractional": [["W", 0.1787, 0.6738, 0.0427], ["S", 0.8415, 0.3397, 0.9852], ["S", 0.8444, 0.34, 0.1031], ["W", 0.3447, 0.0063, 0.042], ["S", 0.012, 0.672, 0.9824], ["S", 0.0126, 0.6747, 0.1026], ["W", 0.1784, 0.1714, 0.0415], ["S", 0.8463, 0.8412, 0.9818], ["S", 0.845, 0.8388, 0.1019], ["W", 0.3449, 0.5073, 0.0405], ["S", 0.0107, 0.1721, 0.9839], ["S", 0.0136, 0.1737, 0.1029], ["W", 0.512, 0.8403, 0.0415], ["S", 0.1766, 0.5075, 0.9828], ["S", 0.1807, 0.5074, 0.102], ["W", 0.513, 0.3408, 0.0409], ["S", 0.1787, 0.0051, 0.9815], ["S", 0.1789, 0.0067, 0.1017], ["W", 0.6799, 0.6734, 0.0413], ["S", 0.3445, 0.3395, 0.9807], ["S", 0.3455, 0.3412, 0.099], ["W", 0.8448, 0.0054, 0.0428], ["S", 0.513, 0.6746, 0.9813], ["S", 0.5121, 0.6721, 0.0998], ["W", 0.6767, 0.172, 0.0433], ["S", 0.3449, 0.8395, 0.9822], ["S", 0.3462, 0.8408, 0.1021], ["W", 0.845, 0.5083, 0.0432], ["S", 0.5124, 0.1721, 0.9823], ["S", 0.5097, 0.1749, 0.1019], ["W", 0.012, 0.8397, 0.0419], ["S", 0.6803, 0.5072, 0.9818], ["S", 0.6767, 0.5069, 0.102], ["W", 0.0119, 0.3405, 0.0434], ["S", 0.6797, 0.0082, 0.9825], ["S", 0.6773, 0.0047, 0.1021], ["O", 0.0036, 0.425, 0.5109], ["O", 0.5527, 0.5954, 0.6236], ["O", 0.8487, 0.3676, 0.8214], ["La", 0.0862, 0.0053, 0.5463], ["O", 0.4594, 0.6669, 0.4905], ["O", 0.9776, 0.0485, 0.6185], ["La", 0.5074, 0.222, 0.2508], ["La", 0.499, 0.8962, 0.5215], ["O", 0.7914, 0.8398, 0.6959], ["O", 0.4171, 0.389, 0.5339], ["La", 0.0381, 0.9299, 0.6798], ["O", 0.3752, 0.9712, 0.7513], ["O", 0.7273, 0.9616, 0.3736], ["O", 0.7028, 0.7033, 0.4436], ["O", 0.9142, 0.1366, 0.2928], ["La", 0.3869, 0.3117, 0.6181], ["Nb", 0.7782, 0.5185, 0.8114], ["O", 0.6226, 0.4087, 0.8511], ["O", 0.0886, 0.0541, 0.3123], ["O", 0.9279, 0.6952, 0.6433], ["La", 0.0423, 0.3005, 0.6139], ["O", 0.2178, 0.5847, 0.4098], ["O", 0.5292, 0.8451, 0.822], ["O", 0.6914, 0.4957, 0.2452], ["O", 0.3594, 0.3767, 0.4185], ["O", 0.818, 0.1641, 0.5756], ["O", 0.5436, 0.0519, 0.2086], ["O", 0.5787, 0.3451, 0.6566], ["La", 0.3952, 0.3837, 0.8447], ["O", 0.7019, 0.6218, 0.7797], ["O", 0.158, 0.4284, 0.3092], ["O", 0.9156, 0.4247, 0.3695], ["O", 0.2448, 0.628, 0.7541], ["La", 0.5127, 0.7204, 0.3988], ["La", 0.7167, 0.2977, 0.5996], ["La", 0.8208, 0.5716, 0.3302], ["Nb", 0.1172, 0.8987, 0.2928], ["La", 0.3938, 0.8502, 0.2635], ["O", 0.6273, 0.3329, 0.3268], ["O", 0.7163, 0.8921, 0.5371], ["O", 0.9927, 0.3327, 0.8932], ["O", 0.4875, 0.851, 0.6079], ["Nb", 0.494, 0.3678, 0.3716], ["O", 0.6679, 0.1144, 0.6689], ["O", 0.7474, 0.8269, 0.2779], ["O", 0.9719, 0.7364, 0.268], ["O", 0.1019, 0.22, 0.531], ["Nb", 0.8919, 0.7997, 0.4422], ["La", 0.6277, 0.6293, 0.535], ["La", 0.1562, 0.2537, 0.2624], ["O", 0.9627, 0.6804, 0.4158], ["O", 0.3507, 0.5701, 0.8679], ["O", 0.5999, 0.565, 0.347], ["O", 0.9676, 0.9941, 0.4576], ["Nb", 0.3898, 0.8175, 0.7756], ["La", 0.7839, 0.2217, 0.7441], ["O", 0.3765, 0.3583, 0.2155], ["O", 0.371, 0.3955, 0.7583], ["O", 0.0528, 0.796, 0.7455], ["La", 0.7141, 0.8457, 0.7788], ["Nb", 0.8492, 0.9627, 0.3238], ["O", 0.3559, 0.3042, 0.3133], ["La", 0.1274, 0.5461, 0.8454], ["O", 0.4969, 0.1166, 0.563], ["O", 0.219, 0.1535, 0.8535], ["Nb", 0.0865, 0.429, 0.3731], ["La", 0.4136, 0.9897, 0.6526], ["La", 0.1546, 0.9224, 0.8156], ["O", 0.9316, 0.7596, 0.5096], ["La", 0.5291, 0.5992, 0.263], ["La", 0.2439, 0.4591, 0.4987], ["O", 0.8364, 0.0841, 0.7927], ["O", 0.7029, 0.2016, 0.4658], ["O", 0.9144, 0.8908, 0.8426], ["O", 0.9431, 0.6442, 0.8443], ["La", 0.2322, 0.8285, 0.4301], ["La", 0.8697, 0.1386, 0.4936], ["O", 0.449, 0.7131, 0.3152], ["O", 0.2571, 0.7895, 0.8338], ["O", 0.207, 0.8374, 0.3358], ["O", 0.8035, 0.4636, 0.7418], ["La", 0.3724, 0.6376, 0.6561], ["O", 0.9501, 0.4501, 0.6294], ["Nb", 0.178, 0.3083, 0.7407], ["O", 0.114, 0.1184, 0.745], ["O", 0.2479, 0.3707, 0.6691], ["La", 0.4828, 0.239, 0.4909], ["O", 0.5117, 0.8206, 0.7194], ["La", 0.0016, 0.1394, 0.8576], ["O", 0.2493, 0.7735, 0.512], ["La", 0.7307, 0.9511, 0.6278], ["O", 0.6357, 0.408, 0.4236], ["O", 0.4288, 0.6955, 0.2093], ["O", 0.2228, 0.7475, 0.6495], ["O", 0.4684, 0.9068, 0.4254], ["O", 0.2512, 0.9879, 0.2436], ["O", 0.2429, 0.0544, 0.6214], ["O", 0.9245, 0.8562, 0.3654], ["La", 0.6198, 0.1305, 0.3777], ["La", 0.7094, 0.5869, 0.6852], ["La", 0.8475, 0.462, 0.4672], ["O", 0.2267, 0.5271, 0.5837], ["O", 0.5048, 0.0524, 0.3052], ["O", 0.1411, 0.3478, 0.8095], ["La", 0.0401, 0.5987, 0.7055], ["O", 0.6997, 0.4416, 0.5337], ["La", 0.1773, 0.1401, 0.4059], ["O", 0.233, 0.0362, 0.4729], ["O", 0.0545, 0.2765, 0.4138], ["O", 0.0168, 0.3313, 0.7145], ["La", 0.0846, 0.6441, 0.5745], ["O", 0.4119, 0.1656, 0.3949], ["H", 0.7503, 0.5426, 0.216], ["H", 0.4429, 0.7012, 0.1727], ["H", 0.3762, 0.3644, 0.1783], ["H", 0.5712, 0.0446, 0.1742], ["H", 0.4215, 0.6693, 0.8687], ["H", 0.8887, 0.8043, 0.8607], ["H", 0.8502, 0.3302, 0.855], ["H", 0.9597, 0.3338, 0.9272]]}, "structure_after_r2scan": {"lattice_angstrom": [[10.97, 0.0, 0.0], [-5.485, 9.5, 0.0], [0.0, 0.0, 26.101]], "sites_fractional": [["W", 0.1695, 0.6829, 0.0408], ["S", 0.8337, 0.3491, 0.9818], ["S", 0.836, 0.3496, 0.1011], ["W", 0.3363, 0.0162, 0.0407], ["S", 0.0032, 0.6831, 0.9806], ["S", 0.003, 0.6824, 0.1013], ["W", 0.1694, 0.1806, 0.0403], ["S", 0.8373, 0.8503, 0.9808], ["S", 0.8356, 0.8473, 0.1014], ["W", 0.3363, 0.5171, 0.0391], ["S", 0.001, 0.1784, 0.9821], ["S", 0.0043, 0.1826, 0.1013], ["W", 0.5027, 0.8494, 0.0407], ["S", 0.1683, 0.5167, 0.9804], ["S", 0.1708, 0.5159, 0.1005], ["W", 0.5041, 0.3496, 0.0389], ["S", 0.1691, 0.0141, 0.9802], ["S", 0.1704, 0.0162, 0.1012], ["W", 0.6702, 0.6827, 0.0401], ["S", 0.3353, 0.3486, 0.979], ["S", 0.3372, 0.3503, 0.0978], ["W", 0.8352, 0.0143, 0.0419], ["S", 0.5044, 0.6846, 0.9798], ["S", 0.5031, 0.6811, 0.0996], ["W", 0.668, 0.1819, 0.0412], ["S", 0.3363, 0.8494, 0.9804], ["S", 0.3356, 0.8494, 0.1009], ["W", 0.8364, 0.517, 0.0408], ["S", 0.5028, 0.181, 0.9798], ["S", 0.502, 0.1849, 0.1005], ["W", 0.0033, 0.8491, 0.0411], ["S", 0.6716, 0.5177, 0.9795], ["S", 0.6683, 0.5152, 0.1002], ["W", 0.0029, 0.349, 0.0409], ["S", 0.6702, 0.0161, 0.9811], ["S", 0.668, 0.0152, 0.1016], ["O", 0.0022, 0.4285, 0.5172], ["O", 0.5617, 0.5911, 0.6221], ["O", 0.8838, 0.3782, 0.8174], ["La", 0.078, 0.9901, 0.5456], ["O", 0.4601, 0.6667, 0.4908], ["O", 0.9816, 0.0407, 0.6195], ["La", 0.4856, 0.2237, 0.2566], ["La", 0.5037, 0.891, 0.5235], ["O", 0.7987, 0.828, 0.6979], ["O", 0.419, 0.3828, 0.5302], ["La", 0.0436, 0.9202, 0.6802], ["O", 0.3956, 0.97, 0.7535], ["O", 0.7215, 0.965, 0.3699], ["O", 0.6978, 0.7068, 0.4394], ["O", 0.9005, 0.1182, 0.2782], ["La", 0.3923, 0.2988, 0.6141], ["Nb", 0.7898, 0.512, 0.8146], ["O", 0.6378, 0.3894, 0.8537], ["O", 0.0616, 0.061, 0.3318], ["O", 0.9307, 0.6839, 0.646], ["La", 0.0456, 0.2905, 0.6133], ["O", 0.2155, 0.5919, 0.4115], ["O", 0.5415, 0.8299, 0.8237], ["O", 0.6791, 0.4955, 0.2434], ["O", 0.3658, 0.4084, 0.4148], ["O", 0.82, 0.153, 0.5741], ["O", 0.4665, 0.0315, 0.1997], ["O", 0.5793, 0.331, 0.6562], ["La", 0.4223, 0.3912, 0.8371], ["O", 0.6977, 0.607, 0.7871], ["O", 0.1625, 0.4203, 0.3125], ["O", 0.9175, 0.4237, 0.3677], ["O", 0.2592, 0.6224, 0.7566], ["La", 0.5004, 0.7138, 0.3993], ["La", 0.7275, 0.294, 0.5996], ["La", 0.8191, 0.5653, 0.3262], ["Nb", 0.0941, 0.901, 0.3066], ["La", 0.3554, 0.8415, 0.2679], ["O", 0.6247, 0.332, 0.3288], ["O", 0.7249, 0.8834, 0.5372], ["O", 0.0043, 0.3261, 0.8928], ["O", 0.491, 0.843, 0.6095], ["Nb", 0.4997, 0.3821, 0.3747], ["O", 0.6787, 0.1073, 0.6691], ["O", 0.735, 0.8212, 0.272], ["O", 0.01, 0.7301, 0.2729], ["O", 0.1003, 0.2089, 0.5267], ["Nb", 0.8863, 0.7913, 0.4355], ["La", 0.6327, 0.6226, 0.5317], ["La", 0.1525, 0.2348, 0.2666], ["O", 0.9657, 0.6775, 0.4116], ["O", 0.3706, 0.5651, 0.8731], ["O", 0.5968, 0.5707, 0.3441], ["O", 0.9665, 0.9854, 0.4486], ["Nb", 0.4079, 0.8118, 0.7761], ["La", 0.793, 0.2191, 0.7428], ["O", 0.3663, 0.3632, 0.2156], ["O", 0.3913, 0.4045, 0.7513], ["O", 0.0683, 0.7956, 0.7477], ["La", 0.7336, 0.8426, 0.7811], ["Nb", 0.8359, 0.9593, 0.3185], ["O", 0.362, 0.3034, 0.3151], ["La", 0.1496, 0.545, 0.8443], ["O", 0.5058, 0.112, 0.565], ["O", 0.2506, 0.1617, 0.8538], ["Nb", 0.0894, 0.4321, 0.3745], ["La", 0.4202, 0.9837, 0.6531], ["La", 0.1909, 0.9359, 0.8128], ["O", 0.9224, 0.7487, 0.5035], ["La", 0.5126, 0.602, 0.2638], ["La", 0.2441, 0.4618, 0.4997], ["O", 0.8493, 0.0837, 0.7929], ["O", 0.7097, 0.2052, 0.4631], ["O", 0.9423, 0.8935, 0.8425], ["O", 0.9493, 0.6407, 0.8492], ["La", 0.2264, 0.8254, 0.4376], ["La", 0.8681, 0.129, 0.4919], ["O", 0.436, 0.722, 0.3149], ["O", 0.2742, 0.7871, 0.8351], ["O", 0.2178, 0.8819, 0.3471], ["O", 0.8072, 0.461, 0.743], ["La", 0.379, 0.6273, 0.6564], ["O", 0.9557, 0.4388, 0.6352], ["Nb", 0.193, 0.304, 0.7381], ["O", 0.1338, 0.115, 0.747], ["O", 0.2525, 0.3533, 0.6657], ["La", 0.4939, 0.2333, 0.4921], ["O", 0.5258, 0.8126, 0.7203], ["La", 0.0266, 0.1399, 0.8527], ["O", 0.2518, 0.7709, 0.5183], ["La", 0.734, 0.9383, 0.6287], ["O", 0.6415, 0.4271, 0.426], ["O", 0.3955, 0.6928, 0.2109], ["O", 0.2286, 0.7393, 0.6534], ["O", 0.4653, 0.9075, 0.4288], ["O", 0.2144, 0.0273, 0.2568], ["O", 0.2413, 0.0383, 0.6191], ["O", 0.9006, 0.8197, 0.352], ["La", 0.6116, 0.1237, 0.3771], ["La", 0.7067, 0.5732, 0.6871], ["La", 0.8545, 0.4625, 0.4661], ["O", 0.2316, 0.5189, 0.5856], ["O", 0.5021, 0.0478, 0.302], ["O", 0.1702, 0.3497, 0.8088], ["La", 0.0482, 0.5933, 0.7099], ["O", 0.7063, 0.437, 0.5347], ["La", 0.1891, 0.1588, 0.4142], ["O", 0.2388, 0.0374, 0.4782], ["O", 0.055, 0.2859, 0.4192], ["O", 0.032, 0.3251, 0.7163], ["La", 0.0837, 0.6352, 0.5794], ["O", 0.4186, 0.1825, 0.4005], ["H", 0.735, 0.5407, 0.2134], ["H", 0.3894, 0.6974, 0.1743], ["H", 0.367, 0.3741, 0.1789], ["H", 0.5545, 0.0371, 0.1902], ["H", 0.4411, 0.6639, 0.8675], ["H", 0.9225, 0.7993, 0.8523], ["H", 0.8834, 0.3295, 0.8488], ["H", 0.9472, 0.3272, 0.9207]]}, "definitions": "The barrier for holes is the channel's valence edge less the insulator's, and that for electrons is the insulator's conduction edge less the channel's. By our own rule, the glass's valence edge passes over one filled level for every 20 anions, which in oxides usually puts it 0.2 to 0.7 eV under the highest, and with nitrogen can put it further. Its conduction edge passes over up to as many empty levels that are spread over fewer than ten atoms.", "run_times": ["r²SCAN and HSE06 on the channel in our DFT code, 2 runs (3 to 12 atoms): 22 to 28 s each on 16 vCPUs (AMD EPYC, Intel Xeon).", "melt, quench and vibrations of the glass with PET-MAD, 6 runs (92 atoms): 1,123 to 1,785 s each on 4 vCPUs (AMD EPYC, Intel Xeon).", "r²SCAN relaxation of the glass in our DFT code, 6 runs (92 atoms): 192 to 1,268 s each on 16 vCPUs (AMD EPYC, Intel Xeon).", "levels of the glass in our DFT code, once with HSE06 and twice with dielectric-dependent PBE0, 6 runs (92 atoms): 231 to 415 s each on 16 vCPUs (AMD EPYC, Intel Xeon).", "melt and quench of the film with PET-MAD, 16 runs (120 atoms): 794 to 2,094 s each on 4 vCPUs (AMD EPYC, Intel Xeon).", "relaxation of the sheet on the film with PET-MAD and D3, 16 runs (156 atoms): 284 to 570 s each on 4 vCPUs (AMD EPYC, Intel Xeon).", "r²SCAN+rVV10 relaxation of the stack in our DFT code, 16 runs (156 atoms): 83 to 172 s each on 16 vCPUs (AMD EPYC, Intel Xeon)."]}